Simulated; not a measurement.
{"formula": "SrB2C2", "space_group": "I4/mcm", "property": "effective masses", "method": {"name": "r²SCAN without spin–orbit coupling or phonons, as the bare bands' conductivity masses, averaged over each edge's carriers at 300 K", "program": "The DFT code and BoltzTraP2 26.3.1", "known_error": "In our tests against HSE06 with spin–orbit coupling, r²SCAN's mean masses were 8% off for the electrons of 12 semiconductors and 13% off for the holes of nine, which were mostly too light."}, "notes": ["A carrier's mass is the harmonic mean over directions.", "The distance to the next band is the least at one k-point, among the states within 0.1 eV of the edge.", "Coordinates of k are in the reciprocal axes of the conventional cell."], "values": {"electron_mass_mₑ": 0.82, "electron_masses_by_direction_mₑ": {"in the ab plane": 0.68, "along c": 1.4}, "electron_density_of_states_mass_mₑ": 1.3, "effective_density_of_conduction_states_at_300_K_per_cm3": 3.7e+19, "conduction_bottom_at": "near k = (0, 0, 0.9)", "distance_to_the_next_conduction_band_eV": 2.41, "hole_mass_mₑ": 0.55, "hole_masses_by_direction_mₑ": {"in the ab plane": 0.44, "along c": 1.1}, "hole_density_of_states_mass_mₑ": 1.7, "effective_density_of_valence_states_at_300_K_per_cm3": 5.4e+19, "valence_top_at": "near k = (0.27, 0.25, 0)", "distance_to_the_next_valence_band_eV": 0.43}, "structure": {"cell": {"a": 5.395, "c": 8.146}, "sites": [["Sr", "4a", 0, 0, 0.25], ["B", "8h", 0.1396, 0.6396, 0], ["C", "8h", 0.3416, 0.8416, 0]], "relaxed_in": "r²SCAN", "starting_structure": "a calculated one, made by putting other elements into a structure from the Materials Project or the Crystallography Open Database and relaxing it with the learned potential PET-OMat"}, "ground_state": {"method": "r²SCAN", "program": "dft", "energy_above_hull_meV_per_atom": 0, "magnetic_order": "none"}, "notes_on_the_results": {"notes": ["The remaining notes are on the crystal's structure and ground state.", "At its size, the gap in r²SCAN is typically 20 to 40% too narrow, by our tests, and can be under half the real one."]}, "run_times": {"this_property": ["r²SCAN single point with band energies, 2 runs (10 atoms, 200 k-points): 6 s (bands at 2 k-points) and 8 s (bands at 50 k-points) on 4 vCPUs (AMD EPYC).", "r²SCAN single point with band energies, 5 runs (10 atoms, 200 k-points): from 7 s (bands at 262 k-points) to 13 s (bands at 253 k-points) on 16 vCPUs (AMD EPYC), summing to 49 s.", "BoltzTraP2, band interpolation and Boltzmann transport (10 atoms, 4 bands, 782 irreducible k-points): 42 s on 4 vCPUs (AMD EPYC).", "Together these used 17 vCPU-minutes."]}}